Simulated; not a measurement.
{"formula": "BaAg2SiTeSe3", "space_group": "P1", "property": "electronic permittivity and Born charges", "method": {"name": "HSE06 perturbation theory, with the ions held, on the structure from r²SCAN+rVV10", "program": "dft", "known_error": "In our tests of HSE06 on 19 crystals without moments, the electronic permittivity was typically 2% from the measured one, and at worst 35% too low."}, "notes": ["The indices and the reflectance, at normal incidence, hold well below the gap and above the vibrations, and the polarisability is by Clausius and Mossotti's relation. A single permittivity is a mean over directions, and the single index and the reflectance follow from the mean electronic permittivity. The principal indices are listed lowest first, and the birefringence is their spread.", "Tensors have x along a and y in the plane of a and b, and a Born tensor is that of the atom at its site's listed position, with a row for each direction of the field. An element's sites are numbered in the structure's order.", "The structure's stability wasn't tested in HSE06.", "The values leave out spin–orbit coupling.", "The remaining notes are on the crystal's structure and ground state.", "r²SCAN+rVV10 puts Cu's and Ag's filled d levels too high, so such a compound's gap is typically 0.6 to 1.1 eV too narrow, and can close."], "caution": "Some of these results are doubtful; see the notes after them.", "structure": {"cell": {"a": 6.486, "b": 6.527, "c": 6.603, "alpha": 112.45, "beta": 113.89, "gamma": 100.4}, "sites": [["Ag", "1a", 0, 0, 0], ["Ag", "1a", 0.3846, 0.3573, 0.0105], ["Ba", "1a", 0.1792, 0.6834, 0.4757], ["Si", "1a", 0.7183, 0.2119, 0.5235], ["Te", "1a", 0.3687, 0.8452, 0.1122], ["Se", "1a", 0.0603, 0.1792, 0.5204], ["Se", "1a", 0.6696, 0.544, 0.5099], ["Se", "1a", 0.7223, 0.2203, 0.874]], "relaxed_in": "r²SCAN+rVV10", "starting_structure": "a calculated one from the Open Quantum Materials Database"}, "values": {"electronic_permittivity": 6.69, "refractive_index": 2.59, "principal_refractive_indices": [2.469, 2.594, 2.693], "birefringence": 0.224, "reflectance_below_the_gap": 0.196, "electronic_polarisability_Å3_per_formula_unit": 33.9, "electronic_permittivity_tensor": [[6.42, -0.37, 0.28], [-0.37, 6.59, -0.09], [0.28, -0.09, 7.07]], "born_charges_e": [{"site": "Ag1", "mean": 1.03, "tensor": [[0.9, -0.25, -0.08], [-0.34, 0.71, 0.14], [0.02, -0.03, 1.49]]}, {"site": "Ag2", "mean": 1.28, "tensor": [[1.14, -0.36, 0.13], [-0.3, 1.34, -0.1], [-0.02, -0.06, 1.36]]}, {"site": "Ba", "mean": 2.8, "tensor": [[2.8, 0.14, -0.22], [0.18, 2.9, 0.1], [-0.18, 0.12, 2.7]]}, {"site": "Si", "mean": 2.58, "tensor": [[2.53, 0.12, 0.2], [0.07, 2.59, -0.2], [0.19, -0.24, 2.61]]}, {"site": "Te", "mean": -1.65, "tensor": [[-1.18, -0.14, -0.11], [-0.03, -1.63, 0.03], [0.07, -0.05, -2.14]]}, {"site": "Se1", "mean": -2.05, "tensor": [[-2.49, 0.25, 0.18], [0.24, -1.89, 0.05], [-0.08, 0.14, -1.78]]}, {"site": "Se2", "mean": -2.03, "tensor": [[-1.92, 0.36, -0.18], [0.36, -2.49, -0.33], [-0.23, -0.09, -1.69]]}, {"site": "Se3", "mean": -1.96, "tensor": [[-1.79, -0.13, 0.09], [-0.17, -1.53, 0.31], [0.23, 0.2, -2.56]]}]}, "ground_state": {"method": "r²SCAN+rVV10", "program": "dft", "energy_above_hull_meV_per_atom": 42, "magnetic_order": "none"}, "notes_on_the_results": {"notes": ["Where the gap without exact exchange is narrow or closed, as it is here, HSE06's electronic permittivity can be far off."]}, "run_times": {"this_property": ["HSE06 single point (8 atoms, 48 k-points): 20 s on 16 vCPUs (AMD EPYC).", "HSE06 DFPT permittivity and Born charges with their ground state (8 atoms, 48 k-points, 4×4×4 k-mesh for the field's response in a reduced basis, 8×8×8 k-mesh for the sum of the electric susceptibility, 2×2×2 k-mesh for the exact exchange in that response): 29 min on 32 vCPUs (Intel Xeon).", "Together these used 16 vCPU-hours."]}}